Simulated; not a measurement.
{"formula": "Th2Au3Ga", "space_group": "Pmm2", "property": "plasma frequency and Fermi velocity", "method": {"name": "r²SCAN", "program": "The DFT code and BoltzTraP2 26.3.1", "known_error": "In our tests on 28 metals, its plasma frequencies missed the measured ones by 13% in the median and were mostly too high, most of all in the magnets Fe and FeSn, at 1.7 and 2.6 times the measured."}, "notes": ["BoltzTraP2 interpolated the bands from 652 irreducible k-points. The sums over the Fermi surface are at 300 K, without spin–orbit coupling. The plasma frequency is Drude's, unscreened. All electrons are taken to have one mean free path λ, which isn't calculated. Correlations that make electrons heavier are left out.", "These are the figures of the magnetic order that is given, and can change much with that order."], "caution": "The crystal's structure or ground state is in some doubt; see the notes after the results.", "values": {"plasma_frequency_eV": 3.42, "rms_fermi_velocity_1e5_m_per_s": 4.18, "resistivity_times_mean_free_path_1e-16_ohm_m2": 19.2, "lowest_plasma_frequency_eV": 2.65, "highest_plasma_frequency_eV": 4.51, "resistivity_times_mean_free_path_along_best_axis_1e-16_ohm_m2": 12.1, "resistivity_times_mean_free_path_along_worst_axis_1e-16_ohm_m2": 29.0, "spin_polarisation_of_current_percent": -9}, "structure": {"cell": {"a": 3.587, "b": 4.666, "c": 8.124}, "sites": [["Th", "1a", 0, 0, 0], ["Th", "1b", 0, 0.5, 0.4877], ["Au", "1c", 0.5, 0, 0.3322], ["Au", "1c", 0.5, 0, 0.674], ["Au", "1d", 0.5, 0.5, 0.1466], ["Ga", "1d", 0.5, 0.5, 0.8224]], "relaxed_in": "r²SCAN", "starting_structure": "a calculated one from the Alexandria database"}, "ground_state": {"method": "r²SCAN", "program": "dft", "energy_above_hull_meV_per_atom": 9, "magnetic_order": "ferromagnetic"}, "notes_on_the_results": {"notes": ["The plasma frequency is 4.51 eV along a, 2.79 along b and 2.65 along c, with a root mean square of 3.42.", "The resistivity times λ is 12.1 × 10⁻¹⁶ Ω m² along a, 25.7 along b and 29.0 along c, with a harmonic mean of 19.2.", "The mean plasma frequency is 2.31 eV for the majority spin and 2.52 eV for the minority spin, which add in squares. In these sums the two spins have 0.30 and 0.28 states per eV and atom, with root-mean-square velocities of 3.95 and 4.42 × 10⁵ m/s. With one relaxation time, the current's spin polarisation is 9%, in favour of the minority spin.", "The remaining notes are on the crystal's structure and ground state.", "DFT often gives a metal weak moments that the real one lacks, so this one's may not be real."]}, "run_times": {"this_property": ["r²SCAN single point with band energies, 5 runs (6 atoms, 660 k-points, spin-polarised): from 19 s to 78 s (both of those: bands at 320 k-points) on 16 vCPUs, summing to 3.5 min.", "BoltzTraP2, band interpolation and Boltzmann transport, 3 runs (6 atoms, 11 bands): from 7 s (100 irreducible k-points) to 12 s (652 irreducible k-points) on 4 vCPUs (AMD EPYC), summing to 27 s.", "Together these used 58 vCPU-minutes."]}}